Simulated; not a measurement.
{"formula": "Rb2NaAuF6", "space_group": "I4/m", "property": "Bader charges", "method": {"name": "r²SCAN, with Bader's analysis of the density", "program": "our DFT code", "known_error": "In our tests on over 100 crystals, our DFT code's and VASP's mean charges of an element differed by 0.01 e in the median, and by about 0.3 e at most, in perchlorates, where our DFT code's match a calculation with all the electrons."}, "notes": ["Sites are numbered by element in the order of the structure's list, and are given only where an element's atoms differ by 0.05 e or more.", "A Bader charge is not an oxidation state: in a salt it's usually smaller, and in an alloy it also counts how the atoms share the space.", "Our own script averages the atoms' charges, and gives any maximum of the density on a bond between two like atoms of a non-metal or metalloid to those atoms.", "The values leave out spin–orbit coupling.", "The remaining notes are on the crystal's structure and ground state.", "In our tests on compounds of Rh, Ir, Pd, Pt or Au with oxygen or a halogen, the gap in r²SCAN was typically 30 to 50% narrower than HSE06's, which may itself be too wide."], "values": {"mean_charges_e": {"Rb": 0.91, "Na": 0.9, "Au": 1.55, "F": -0.71}, "charges_of_unlike_sites_e": {"F1": -0.87, "F2": -0.63}, "mean_basin_volumes_Å3": {"Rb": 24.9, "Na": 7.8, "Au": 16.3, "F": 15.6}}, "structure": {"cell": {"a": 5.81, "c": 9.942}, "sites": [["Rb", "4d", 0, 0.5, 0.25], ["Na", "2a", 0, 0, 0], ["Au", "2b", 0, 0, 0.5], ["F", "4e", 0, 0, 0.2237], ["F", "8h", 0.2146, 0.3275, 0]], "relaxed_in": "r²SCAN", "starting_structure": "a calculated one from the Open Quantum Materials Database"}, "ground_state": {"method": "r²SCAN", "program": "our DFT code", "energy_above_hull_meV_per_atom": 16, "magnetic_order": "none"}, "run_times": {"this_property": ["Our DFT code, r²SCAN single point with Bader charges (10 atoms, 245 k-points): 16 s on 4 vCPUs (Intel Xeon)."]}}